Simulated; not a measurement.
{"formula": "K2Fe2NpO6", "space_group": "Cm", "property": "relaxed structure and formation energy", "method": {"name": "r²SCAN+U (U = 2.5 eV on Fe and 1 eV on Np)", "program": "dft", "known_error": "On 18 oxides and halides of Np and Pu in our tests, each left out of the fit of its elements' energies, it missed measured formation enthalpies by 0.04 eV per atom on average, but, partly against estimated enthalpies, it put some halides 0.05 to 0.27 too low."}, "notes": ["A learned potential took the relaxation's first steps, and DFT finished it. No distortion of lower symmetry was looked for, except any that an order of spins or orbitals brings, so the crystal may be unstable against one.", "The values with spin–orbit coupling rest on a further run, with no atom moved and the spins started along c. All the others leave it out.", "The hull is built from a list of measured and predicted phases of these elements, in the same method. Most of those were relaxed by a learned potential and then loosely by DFT, which in a few left the potential's cell as it was.", "The energies of the metals with a U, and of O₂, F₂ and Cl₂, each have a shift that is fitted to measured formation enthalpies.", "A label such as O1 counts that element's sites, in the structure's order.", "The formation energy is relative to bcc K, Fe's fitted energy, Np's fitted energy and O₂'s fitted energy.", "Our list of phases has no other structure of this formula, so none was compared.", "The moments on neptunium are the spins alone, without the orbital moment, which opposes the spin and is usually as large or larger. The real moments on neptunium, and their order, may be quite different, or they may vanish.", "Neptunium has no stable isotope, so this crystal is radioactive.", "Its gap is called direct or indirect in the zone of the magnetic cell, which is twice as large as the crystal's primitive cell and folds its bands.", "The formation energy isn't corrected for spin–orbit coupling.", "In our tests on oxides, the gap in r²SCAN with a U missed measured ones by 0.5 eV on average, and was about as often too wide as too narrow.", "With spin–orbit coupling a gap in r²SCAN+U is usually too narrow, so it needn't be nearer the real one than the gap without.", "r²SCAN+U can choose the wrong magnetic order, or give one to a crystal that really has none."], "caution": "Some of these results are doubtful; see the notes after them.", "structure": {"cell": {"a": 5.601, "b": 9.445, "c": 6.618, "beta": 109.31}, "sites": [["K", "4b", 0, 0.1774, 0], ["Fe", "4b", 0.0087, 0.3375, 0.4954], ["Np", "2a", 0.9956, 0, 0.4994], ["O", "2a", 0.2681, 0, 0.3341], ["O", "2a", 0.7515, 0, 0.6803], ["O", "4b", 0.2095, 0.1668, 0.6721], ["O", "4b", 0.2778, 0.34, 0.3171]], "relaxed_in": "r²SCAN+U (U = 2.5 eV on Fe and 1 eV on Np)", "before_relaxation": {"source": "a calculated one from the Alexandria database", "space_group": "C2/m", "cell": {"a": 5.66, "b": 9.607, "c": 6.688, "beta": 109.79}, "sites": [["K", "4g", 0, 0.1758, 0], ["Fe", "4h", 0, 0.3351, 0.5], ["Np", "2c", 0, 0, 0.5], ["O", "4i", 0.2545, 0, 0.33], ["O", "8j", 0.2162, 0.1614, 0.6779]]}}, "values": {"formation_energy_eV_per_atom": -2.145, "energy_above_hull_meV_per_atom": 164, "band_gap_eV": 1.55, "gap_is_direct": true, "least_direct_gap_eV": 1.55, "density_g_per_cm3": 5.26, "volume_Å3_per_atom": 15.02, "magnetic_order": "antiferromagnetic", "kind_of_order_is_decided_in_this_method": true, "net_moment_μB_per_formula_unit": 0.0, "band_gap_with_spin_orbit_eV": 1.36, "dimensions_of_bonding": 3, "is_polar": true, "nearest_neighbours_Å": {"Np–O": 2.06, "Fe–O": 2.09, "K–O": 2.65}, "neighbours": {"K": "6 O at 2.65 to 2.79 Å", "Fe": "6 O at 2.09 to 2.34 Å [FeO₆ octahedron, uneven bonds, angles 80 to 99°]", "Np": "6 O at 2.06 to 2.15 Å [NpO₆ octahedron, angles 84 to 99°]", "O1, O2 and O4": "2 Fe at 2.09 to 2.21 Å, 1 Np at 2.06 to 2.15 Å and 2 K at 2.65 to 2.79 Å", "O3": "1 Np at 2.08 Å, 2 Fe at 2.09 and 2.34 Å and 2 K at 2.68 and 2.79 Å"}, "shortest_distances_of_other_pairs_Å": {"Fe–Fe": 3.07, "K–K": 3.12, "Fe–Np": 3.12, "K–Fe": 3.56, "K–Np": 3.71}, "lowest_mixture_of_other_formulas": [{"formula": "KFeO2", "space_group": "Pbca", "share_of_atoms": 0.727, "formation_energy_eV_per_atom": -1.802, "structure_is_from": "the Materials Project"}, {"formula": "NpO2", "space_group": "Fm-3m", "share_of_atoms": 0.273, "formation_energy_eV_per_atom": -3.662, "structure_is_from": "the Materials Project"}], "energy_above_that_mixture_meV_per_atom": 164}, "notes_on_the_results": {"notes": ["The crystal's relaxation began in space group C2/m with 11 atoms in the primitive cell, and didn't keep that symmetry.", "Through its 6 O, Fe shares edges with 3 Fe and 3 Np. Through its 6 O, Np shares edges with 6 Fe. That count leaves out K.", "The pattern of the opposed spins is in doubt, since the order that was lowest in rougher runs seems to lack a change of structure by which the ground state gained.", "Against the structure on which the magnetic orders were first compared, the lowest one's relaxation shifts atoms by up to 0.08 Å.", "Occupations of the d and f shells' natural orbitals, out of 1 for each spin, with U = 2.5 eV on Fe and 1 eV on Np: Fe, majority 1.00 × 2, 0.99 × 3 and minority 0.93, 0.15, 0.09, 0.04 × 2; Np, majority 1.00, 0.43, 0.39, 0.37, 0.14, 0.13, 0.12 and minority 0.28, 0.25, 0.23, 0.13, 0.12 × 2, 0.01. These 5f orbitals are found without spin–orbit coupling, which would mix them, so the real states are combinations of them.", "The electrons with a U may settle in several states, and this is the lowest that a search found in this cell. The orbitals with a U have less symmetry than the starting structure, and the atoms were free to follow. An order of f orbitals can distort a crystal far more here than it really does."]}, "run_times": {"relaxation_and_ground_state": ["The learned potential PET-OMat, first guess at the structure, which DFT may not use (11 atoms): 12 s on 4 vCPUs (AMD EPYC).", "r²SCAN+U single point, 32 runs: from 19 s (11 atoms, 36 k-points, light settings) to 2.7 min (11 atoms, 64 k-points, spin-polarised) on 4 vCPUs (Intel Xeon), summing to 35 min.", "r²SCAN+U single point, 4 runs (spin-polarised): from 41 s (11 atoms, 240 k-points) to 5.3 min (22 atoms, 120 k-points) on 16 vCPUs (Intel Xeon), summing to 9.2 min.", "r²SCAN+U search for the lowest filling of the orbitals, 3 runs (spin-polarised, light settings): from 90 s (22 atoms, 12 k-points) to 4.5 min (11 atoms, 18 k-points) on 4 vCPUs (Intel Xeon), summing to 9.8 min.", "r²SCAN+U relaxation, 7 runs (spin-polarised): from 36 s (11 atoms, 63 k-points, 7 steps) to 14 min (22 atoms, 32 k-points, 12 steps) on 16 vCPUs, summing to 44 min.", "r²SCAN+U single point with band energies, 3 runs (22 atoms, spin-polarised): from 24 s (24 k-points, bands at 14 k-points) to 4.9 min (120 k-points, bands at 128 k-points) on 16 vCPUs, summing to 9.5 min.", "r²SCAN+U+SOC single point with band energies, 2 runs (22 atoms, 24 k-points): 2.9 min (bands at 14 k-points) and 31 min (with a search for the band edges over many further k-points) on 16 vCPUs (Intel Xeon).", "Together these used 29 vCPU-hours."]}}